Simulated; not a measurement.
{"formula": "CaInSnBi", "space_group": "Pmmm", "property": "plasma frequency and Fermi velocity", "method": {"name": "r²SCAN+rVV10", "program": "The DFT code and BoltzTraP2 26.3.1", "known_error": "In our tests on 28 metals, its plasma frequencies missed the measured ones by 13% in the median and were mostly too high, most of all in the magnets Fe and FeSn, at 1.7 and 2.6 times the measured."}, "notes": ["BoltzTraP2 interpolated the bands from 2100 irreducible k-points. The sums over the Fermi surface are at 300 K, without spin–orbit coupling. The plasma frequency is Drude's, unscreened. All electrons are taken to have one mean free path λ, which isn't calculated. Correlations that make electrons heavier are left out."], "structure": {"cell": {"a": 4.679, "b": 4.699, "c": 5.01}, "sites": [["Ca", "1a", 0, 0, 0], ["In", "1g", 0, 0.5, 0.5], ["Sn", "1d", 0.5, 0, 0.5], ["Bi", "1f", 0.5, 0.5, 0]], "relaxed_in": "r²SCAN+rVV10", "starting_structure": "a calculated one from the Alexandria database"}, "values": {"plasma_frequency_eV": 6.99, "rms_fermi_velocity_1e5_m_per_s": 10.7, "resistivity_times_mean_free_path_1e-16_ohm_m2": 11.5, "lowest_plasma_frequency_eV": 5.93, "highest_plasma_frequency_eV": 7.69, "resistivity_times_mean_free_path_along_best_axis_1e-16_ohm_m2": 10.2, "resistivity_times_mean_free_path_along_worst_axis_1e-16_ohm_m2": 14.4}, "ground_state": {"method": "r²SCAN+rVV10", "program": "dft", "energy_above_hull_meV_per_atom": 67, "magnetic_order": "none"}, "notes_on_the_results": {"notes": ["The plasma frequency is 7.69 eV along c, 7.25 along b and 5.93 along a, with a root mean square of 6.99. On their own k-mesh, these sums have 0.45 states per eV and atom at the Fermi level.", "The resistivity times λ is 10.2 × 10⁻¹⁶ Ω m² along c, 10.9 along b and 14.4 along a, with a harmonic mean of 11.5."]}, "run_times": {"this_property": ["r²SCAN+rVV10 single point with band energies (4 atoms, 392 k-points, bands at 123 k-points): 10 s on 4 vCPUs (AMD EPYC).", "r²SCAN+rVV10 single point with band energies, 6 runs (4 atoms, 392 k-points): from 7 s (bands at 320 k-points) to 15 s (bands at 2,100 k-points) on 16 vCPUs (AMD EPYC), summing to 56 s.", "BoltzTraP2, band interpolation and Boltzmann transport, 4 runs (4 atoms, 5 bands): from 10 s (305 irreducible k-points) to 34 s (2,100 irreducible k-points) on 4 vCPUs (AMD EPYC), summing to 70 s.", "Together these used 20 vCPU-minutes."]}}